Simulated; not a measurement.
{"formula": "Sc2CoCuIn4", "space_group": "Amm2", "property": "electric field gradients and quadrupole couplings", "method": {"name": "r²SCAN", "program": "dft", "known_error": "In our tests on 74 crystals, none a known magnet or with a U, 83 quadrupole couplings lay typically 10% from the measured ones, but small ones can be far off, and in four salts with nearly degenerate d orbitals Fe's Mössbauer splittings were mostly 1.6 to 3 times too large."}, "notes": ["The gradients are for atoms at rest. Vzz is the tensor's principal value of largest size. A coupling is the size of eQVzz/h, for the isotope's tabulated quadrupole moment Q (Stone, IAEA, INDC(NDS)-0833, 2021). A site's number counts its element's sites in the structure's order.", "Spin–orbit coupling is left out, which can move the gradients at and beside In. In our tests it moved some heavy elements' by next to nothing, and Bi's in Bi₂Se₃ by over half.", "The gradients are those of the magnetic state, whose order, uneven filling of the orbitals or slight distortion can give a site a gradient or an asymmetry that the structure's symmetry forbids. Where it makes a site's atoms differ, the largest is given. An NQR line leaves out the hyperfine field of that order, which would split it.", "The remaining notes are on the crystal's structure and ground state.", "r²SCAN puts the magnetic metals Cr, Fe and Co too low in energy beside many of their compounds, so one that has been made can seem unstable, most of all where that element is among its competing phases."], "caution": "Some of these results are doubtful; see the notes after them.", "structure": {"cell": {"a": 7.207, "b": 4.215, "c": 10.156}, "sites": [["Sc", "2a", 0, 0, 0], ["Sc", "2b", 0.5, 0, 0.1378], ["Co", "2a", 0, 0, 0.2747], ["Cu", "2b", 0.5, 0, 0.8556], ["In", "4c", 0.2007, 0, 0.7058], ["In", "4c", 0.2945, 0, 0.4263]], "relaxed_in": "r²SCAN", "starting_structure": "a calculated one from the Open Quantum Materials Database"}, "values": {"sites": {"Sc1": {"Vzz_1e21_V_per_m2": -3.23, "asymmetry": 0.68, "isotope": "45Sc", "quadrupole_coupling_size_MHz": 17.2, "highest_NQR_line_MHz": 3.5}, "Sc2": {"Vzz_1e21_V_per_m2": -1.47, "asymmetry": 0.9, "isotope": "45Sc", "quadrupole_coupling_size_MHz": 7.8, "highest_NQR_line_MHz": 1.53}, "Co": {"Vzz_1e21_V_per_m2": 3.4, "asymmetry": 0.07, "isotope": "59Co", "quadrupole_coupling_size_MHz": 34.6, "highest_NQR_line_MHz": 7.4}, "Cu": {"Vzz_1e21_V_per_m2": 2.64, "asymmetry": 0.53, "Vzz_axis": "along a", "isotope": "63Cu", "quadrupole_coupling_size_MHz": 14.1, "highest_NQR_line_MHz": 7.35}, "In1": {"Vzz_1e21_V_per_m2": 10.6, "asymmetry": 0.37, "isotope": "115In", "quadrupole_coupling_size_MHz": 198, "highest_NQR_line_MHz": 32.6}, "In2": {"Vzz_1e21_V_per_m2": 5.9, "asymmetry": 0.72, "isotope": "115In", "quadrupole_coupling_size_MHz": 110, "highest_NQR_line_MHz": 17.6}}}, "ground_state": {"method": "r²SCAN", "program": "dft", "energy_above_hull_meV_per_atom": 72, "magnetic_order": "antiferromagnetic"}, "notes_on_the_results": {"notes": ["By Löwdin's projections, Cu's d orbitals hold 9.71 electrons, and dxy + dx²−y² − (dxz + dyz)/2 − dz² is 0.00, with z along the axis of Vzz. These counts move charge from anions to cations, so they compare only between sites with like neighbours, and to about 0.03 electron. A positive imbalance makes Vzz more positive, but uneven p orbitals, which aren't counted, often outweigh it.", "At Sc1, Sc2, Co, In1 and In2, a coarser mesh of k-points may change the gradient by up to a quarter, or by 0.04 × 10²¹ V/m² where it is small.", "Where the asymmetry is near 1, Vzz's sign and axis say little.", "The remaining notes are on the crystal's structure and ground state.", "Only some starts reach its moments, and DFT often gives such a metal moments that the real one lacks, so this one's may not be real."]}, "run_times": {"this_property": ["r²SCAN single point with electric field gradients, 2 runs (16 atoms, spin-polarised): 5.3 min (280 k-points) and 8.6 min (600 k-points) on 16 vCPUs (AMD EPYC).", "r²SCAN single point (16 atoms, 320 k-points, spin-polarised): 7.3 min on 16 vCPUs (Intel Xeon).", "Together these used 5.6 vCPU-hours."]}}